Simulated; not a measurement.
{"property": "core-level binding energies and their shifts (XPS)", "surface": "fluorinated monoclinic HfO₂(-111), with 18.3 F per nm²", "species": "HCOOH (formic acid), adsorbed whole. 1 of its O is bonded to 1 Hf of the surface. It donates 1 hydrogen bond. Within the slab 1 Hf–F bond opened.", "structure_from": "r²SCAN+rVV10 in our DFT code relaxed it, after a search with a learned potential. It's the lowest structure found in which the adsorbate stays whole, and its reactions, which may lead lower, weren't searched for. In that functional it lies at -1.29 eV from the clean slab and the free adsorbate.", "series": ["Core levels after adsorption of the carboxylic acids, RCOOH, on fluorinated monoclinic HfO₂(-111), with 18.3 F per nm², changing the group R", "Core levels after adsorption of HCOOH on fluorinated crystalline oxides, changing the oxide", "Core levels after adsorption of HCOOH on monoclinic HfO₂(-111), changing how the surface is ended"], "slab": "The slab was cut from the bulk crystal, with 3 trilayers, of which the lowest is held. Some of the top layer's O were each exchanged for two F, at places that were sought with the learned potential PET-MAD and ranked in r²SCAN+rVV10. That layer is an oxyfluoride, with about a quarter of the F below the surface. Its back has the same ending, which is held too. Here its cell has 48 F, 36 Hf, 50 O, C and 2 H in all, on 1.31 nm², which makes 0.76 of the added species per nm². The clean face is metastable, as a rearranged form of a slab of 132 atoms lies about 2.0 eV lower in r²SCAN+rVV10.", "definition": "A binding energy is the energy that takes one electron out of that atom's core shell, with the other electrons relaxed and the nuclei held, as in the main line of an X-ray photoelectron spectrum (XPS). It counts from the clean face's vacuum level, with the substrate's own lines held where they are on the clean face, as spectra are aligned in practice. A measured spectrum counts from the sample's Fermi level, and so lies several eV lower, so it's the distances between the lines here, the substrate's included, that compare with one. A shift is this line less the other, so that a positive one is a higher binding energy. Its initial-state part is the change in the depth of the shell's Kohn–Sham level without a hole, and its final-state part is the rest, which is negative where the hole is better screened. Satellites, multiplets and vibrations are left out.", "method": "Plane-wave PAW DFT in VASP 6.6.1, in r²SCAN, HSE06 and PBEsol, all on that one structure, with a cutoff of 450 eV, real-space projectors, Gaussian smearing of 0.05 eV, the Γ point, and the Coulomb kernel cut off across the vacuum. The PAW files are F, Hf_sv_GW, O, C and H. Each energy is the difference of two self-consistent total energies, with and without the hole (ΔSCF). The hole is spherical and has no spin, and the rest of the core is frozen. The runs have no spin. The electron leaves the slab. Our own classical correction turns the thin slab, with a hole in every cell, into a thick solid with one hole. It treats the hole as a charge in a layered dielectric (after Komsa and Pasquarello, Phys. Rev. Lett. 110, 095505, 2013), whose permittivity is the slab's own answer to a field in r²SCAN. With a hole the bands' fillings are held, with few or no empty bands, so VASP's warnings of too few bands and of their order are expected. The energy is minimised until a step gains under 3 meV, or for at most 16 steps (twice, if those still gain over 30), in PBEsol from the ground state's orbitals, and then in each other functional from the last one's. That aims at the state which grows out of the ground state, though where the hole pulls an empty level down, electrons can drift into it. Charges are Bader's, from critic2, and count the hole's own. They're only a rough guide to a shift, since a hole makes its atom's basin swell, and the border between two atoms of one element moves easily. So a species' gain of Bader electrons overstates what the hole draws from the slab, most of all where its atom is bonded to the surface. A bond here is a distance within about 0.4 Å of the sum of two covalent radii.", "scale": "The calculation gives only differences, so each functional is made to match one measured line of each element, which no shift depends on: O 1s at 539.9 eV in H2O gas (as given by Ozaki et al., 2016); C 1s at 290.84 eV in CH4 gas (as given by Wang and Chong, 2025); Hf 4f7/2 at 14.2 eV from the Fermi level in hafnium (as given by the X-Ray Data Booklet), with HSE06 made to match r²SCAN on HfCl4 gas instead; F 1s at 694.31 eV in HF gas (as given by Beach, 1985). ", "known_errors": "Our lab check was on OH, water and small molecules on oxides, half of them on TiO₂. r²SCAN missed 14 measured shifts between two lines of one element in one sample by 0.30 eV on average, or 11% of their mean size (HSE06 by 0.31 eV and PBEsol by 0.29 eV), and by 1.1 at most, and had the right sign in 14 of the 14 of 0.2 eV or more. It missed 4 distances between lines of unlike elements by 0.34 eV on average, or 0.16% (HSE06 by 0.26 eV and PBEsol by 0.53 eV), and by 0.5 at most. That met our own marks. It had no case like this one, with such a species on this sort of substrate, so these values' errors may be larger. A transition metal's own line in a compound is less sure: r²SCAN missed 6 measured shifts of Ti, Cr, Fe and Co between gases by 0.45 eV on average, or 18% (HSE06 by 0.30 eV). The scale of Hf is set in a metallic crystal, and carries over to other materials less well. On such scales r²SCAN's binding energies of gases were off from measurements by -0.1 to +0.1 eV for Sn, -1.2 to -0.3 eV for Ti, -1.1 to -0.3 eV for Cr, +0.3 to +0.4 eV for Fe and +0.2 to +0.9 eV for Co (at most 0.3%), and no other element was tested. A distance between such a line and another element's has that error too, and shifts between like compounds should be surer. On the molecules by which we chose the PAW files, r²SCAN's shifts differed on average from those of all-electron PySCF, whose whole core relaxes, by 0.03 eV for O (2%; 8 molecules; 0.05 eV in the final-state part alone), 0.05 eV for C (1%; 10 molecules; 0.03 eV in the final-state part alone), 0.04 eV for Hf (2%; 3 molecules; 0.25 eV in the final-state part alone) and 0.03 eV for F (3%; 8 molecules; 0.01 eV in the final-state part alone). In tests on a few insulators and semiconductors, a line moved by 0.03 eV on average and 0.16 at most with the holes twice as far apart, at the same coverage (21 holes, in PBEsol); by 0.03 eV on average and 0.10 at most with a thicker slab (9 holes, in PBEsol); by 0.01 eV on average and 0.08 at most with a finer k-mesh (15 holes, in PBEsol); by 0.03 eV on average and 0.13 at most with a cutoff of 600 eV and exact projectors (9 holes, in r²SCAN). Between our thin slabs of one compound, the distance of the substrate's own lines from each other varies by up to about 0.4 eV (0.7 in SrTiO₃). No shift of a surface species from a free molecule was checked against measurements, and such a one also has the error of the face's vacuum level. The lines are for this coverage, and include the field of the species in the other cells. In three PBEsol tests outside metals, a quarter of the coverage moved a line by 0.14 to 0.37 eV, or 14 to 27% of the species' change to the vacuum level. A line also depends on its structure: bonds 0.02 Å shorter moved one molecule's Hf 4f by 0.22 eV.", "substrate": {"about": "Its own lines are of a hole on one atom near the clean slab's middle, which is only 5 Å under its outermost atoms, moved by their initial-state shifts to the mean of that element's atoms there.", "binding_energy_eV": {"Hf 4f7/2": {"r²SCAN": 23.8, "HSE06": 23.9, "PBEsol": 23.3}, "O 1s": {"r²SCAN": 537.84, "HSE06": 537.95, "PBEsol": 537.83}}, "standard_deviation_of_those_atoms'_levels_in_r²SCAN_eV": {"Hf": 0.08, "O": 0.21}, "electronic_permittivity_in_the_slab's_middle_in_r²SCAN": 4.4, "change_of_the_vacuum_level_from_the_clean_face's_in_r²SCAN_eV": -0.55}, "lines": [{"line": "O 1s", "atom": "O1", "which_is": "O in HCOOH, bonded to C, and to Hf of the surface", "atoms_like_it_with_itself": 1, "bond_lengths_ang": {"C": [1.23], "surface Hf": [2.2]}, "height_over_the_clean_face's_outermost_heavy_atom_ang": 0.0, "binding_energy_eV": {"r²SCAN": 539.73, "HSE06": 539.76, "PBEsol": 539.69}, "shifts": [{"from": "the substrate's own line", "eV": {"r²SCAN": 1.9, "HSE06": 1.81, "PBEsol": 1.86}, "initial-state_part_in_r²SCAN_eV": 0.47, "final-state_part_in_r²SCAN_eV": 1.43}, {"from": "free HCOOH's O bonded to C", "eV": {"r²SCAN": 0.85, "HSE06": 0.88, "PBEsol": 0.73}, "initial-state_part_in_r²SCAN_eV": 2.48, "final-state_part_in_r²SCAN_eV": -1.63}], "in_r²SCAN": {"bader_charge_without_and_with_the_hole_e": [-1.24, -0.71], "species'_gain_of_bader_electrons_with_the_hole": 0.16, "correction_for_the_hole's_images_already_included_eV": 2.63}}, {"line": "C 1s", "atom": "C2", "which_is": "C in HCOOH, bonded to H and 2 O", "atoms_like_it_with_itself": 1, "bond_lengths_ang": {"H": [1.09], "O": [1.23, 1.29]}, "height_over_the_clean_face's_outermost_heavy_atom_ang": 1.0, "doubt": "Its energy was slow to settle, probably as electrons drifted into a level that the hole pulls down. So every functional's value may include some or all of that transfer, and a measured line may be split, or lie higher. ", "binding_energy_eV": {"r²SCAN": 296.51, "HSE06": 296.82, "PBEsol": 296.22}, "shifts": [{"from": "free HCOOH's C bonded to H and 2 O", "eV": {"r²SCAN": 0.78, "HSE06": 0.91, "PBEsol": 0.63}, "initial-state_part_in_r²SCAN_eV": 2.4, "final-state_part_in_r²SCAN_eV": -1.62}], "in_r²SCAN": {"bader_charge_without_and_with_the_hole_e": [1.66, 0.6], "species'_gain_of_bader_electrons_with_the_hole": 0.18, "correction_for_the_hole's_images_already_included_eV": 2.68}}, {"line": "O 1s", "atom": "O3", "which_is": "O in HCOOH, bonded to H and C", "atoms_like_it_with_itself": 1, "bond_lengths_ang": {"H": [1.0], "C": [1.29]}, "hydrogen_bonds": ["donated to F, 1.57 Å from the H"], "height_over_the_clean_face's_outermost_heavy_atom_ang": 1.5, "binding_energy_eV": {"r²SCAN": 540.98, "HSE06": 541.02, "PBEsol": 540.87}, "shifts": [{"from": "the substrate's own line", "eV": {"r²SCAN": 3.14, "HSE06": 3.07, "PBEsol": 3.04}, "initial-state_part_in_r²SCAN_eV": 1.34, "final-state_part_in_r²SCAN_eV": 1.8}, {"from": "free HCOOH's O bonded to H and C", "eV": {"r²SCAN": 0.22, "HSE06": 0.27, "PBEsol": 0.1}, "initial-state_part_in_r²SCAN_eV": 1.73, "final-state_part_in_r²SCAN_eV": -1.51}], "in_r²SCAN": {"bader_charge_without_and_with_the_hole_e": [-1.22, -0.71], "species'_gain_of_bader_electrons_with_the_hole": 0.14, "correction_for_the_hole's_images_already_included_eV": 2.73}}, {"line": "Hf 4f7/2", "atom": "Hf4", "which_is": "surface Hf bonded to 3 O and 4 F, and to O of the species", "atoms_like_it_with_itself": 1, "bond_lengths_ang": {"O": [1.96, 2.07, 2.3], "F": [2.05, 2.07, 2.12, 2.39], "species O": [2.2]}, "height_over_the_clean_face's_outermost_heavy_atom_ang": -2.1, "binding_energy_eV": {"r²SCAN": 24.88, "HSE06": 25.01, "PBEsol": 24.32}, "shifts": [{"from": "the substrate's own line", "eV": {"r²SCAN": 1.07, "HSE06": 1.11, "PBEsol": 1.02}, "initial-state_part_in_r²SCAN_eV": 0.81, "final-state_part_in_r²SCAN_eV": 0.26}], "in_r²SCAN": {"bader_charge_without_and_with_the_hole_e": [2.74, 2.92], "correction_for_the_hole's_images_already_included_eV": 2.29}}, {"line": "F 1s", "atom": "F5", "which_is": "surface F bonded to Hf", "atoms_like_it_with_itself": 1, "bond_lengths_ang": {"Hf": [1.91]}, "height_over_the_clean_face's_outermost_heavy_atom_ang": -0.5, "binding_energy_eV": {"r²SCAN": 691.15, "HSE06": 691.15, "PBEsol": 691.06}, "in_r²SCAN": {"bader_charge_without_and_with_the_hole_e": [-0.68, 0.05], "correction_for_the_hole's_images_already_included_eV": 2.4}}, {"line": "Hf 4f7/2", "atom": "Hf6", "which_is": "surface Hf bonded to 4 F and 4 O", "atoms_like_it_with_itself": 1, "bond_lengths_ang": {"F": [1.89, 2.07, 2.2, 2.25], "O": [2.09, 2.13, 2.26, 2.42]}, "height_over_the_clean_face's_outermost_heavy_atom_ang": -2.2, "binding_energy_eV": {"r²SCAN": 24.76, "HSE06": 24.88, "PBEsol": 24.2}, "shifts": [{"from": "the substrate's own line", "eV": {"r²SCAN": 0.96, "HSE06": 0.98, "PBEsol": 0.91}, "initial-state_part_in_r²SCAN_eV": 0.6, "final-state_part_in_r²SCAN_eV": 0.36}], "in_r²SCAN": {"bader_charge_without_and_with_the_hole_e": [2.73, 2.92], "correction_for_the_hole's_images_already_included_eV": 2.27}}], "agreement_of_the_functionals": {"shifts_whose_sign_they_agree_on": 7, "shifts_whose_sign_they_disagree_on": 0, "their_mean_span": "0.14 eV, or 11% of the shifts' mean size"}, "clean_face's_top_atoms'_binding_energies_in_r²SCAN_eV": ["F bonded to Hf, 0.0 Å deep: 690.96", "Hf bonded to 5 F and 3 O, 1.8 Å deep: 24.59", "O bonded to 3 Hf, 1.9 Å deep: 538.40", "F bonded to 2 Hf, 0.9 Å deep: 692.22", "F bonded to 3 Hf, 1.4 Å deep: 693.89", "Hf bonded to 5 F and 4 O, 2.1 Å deep: 25.17", "Hf bonded to 3 O and 4 F, 2.2 Å deep: 24.73", "Hf bonded to 3 F and 4 O, 2.7 Å deep: 24.60"], "structure": {"about": "In Å, with z along the outward normal. The atoms with lines are numbered, and the rest of the species and the slab's nearest atoms follow.", "cell_ang": [[11.87, 0.0, 0.0], [-4.945, 11.033, 0.0], [0.0, 0.0, 23.0]], "atoms": ["O1 0.00 0.00 0.00", "C2 -0.53 -0.39 1.04", "O3 -0.56 -1.60 1.47", "Hf4 0.68 -0.27 -2.07", "F5 -4.16 3.27 -0.45", "Hf6 -1.80 2.04 -2.20", "H -0.07 -2.25 0.89", "H -1.04 0.32 1.70", "F 0.64 -3.36 0.03", "F -2.27 1.18 -0.58", "Hf -5.06 3.43 -2.13", "O 0.24 1.64 -2.05", "F 2.23 -0.77 -0.82", "O 0.59 -0.72 -4.09", "F -0.52 -1.88 -1.58", "F -1.02 3.44 -0.89", "F 2.59 0.22 -2.88", "O -1.45 0.05 -2.87", "F -3.01 3.83 -2.61", "F -3.96 1.46 -2.38", "O -2.18 2.04 -4.43", "F 1.74 -2.37 -2.47", "O -0.56 3.87 -3.20", "F -6.27 1.92 -1.42", "O -5.46 5.34 -1.84", "F -1.83 -3.79 -0.90", "F -4.88 0.27 0.07", "F 2.12 -4.99 -1.11", "Hf 1.04 3.47 -1.76", "Hf 0.36 -3.92 -1.82", "F 2.74 2.22 -1.13", "Hf 3.77 -1.64 -2.07"]}, "run_times": ["the ground state of a slab in VASP, in PBEsol and then r²SCAN and then HSE06, with its answer to a field (137 atoms): 4,409 s on 16 vCPUs (AMD EPYC).", "a core hole of a slab in VASP, in PBEsol and then r²SCAN and then HSE06, 6 runs (137 atoms): 2,454 to 3,785 s each on 16 vCPUs (AMD EPYC, Intel Xeon)."]}